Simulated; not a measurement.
{"subject": "A step of wet etching: the Si–N bond of Si(OH)₃–NHSi(OH)₃, attacked in water by HF, with 3 further water molecules", "context": "The cluster is a free molecule that stands for one site of silicon nitride, with no lattice to hold it. The etchant is met in dilute HF. Clusters and etchants are crossed systematically, so this needn't be a workable etch, and one step's rate isn't a film's etch rate.", "cluster_smiles": "O[Si](O)(O)[NH:2][Si:1](O)(O)O", "etchant_smiles": "[FH:3]", "numbered_atoms": "1 is the centre, 2 leaves it, and 3 or an atom like it attacks. Protons on N, O, S and halogens are free to move, so the names are of the starting forms.", "total_charge": 0, "method": {"search": "A learned potential (OrbMol-v2), with a correction for the solvent that we fitted to DFT, searched at random for the complexes, intermediates and saddles, with protons passing directly or by way of the other molecules. It kept only paths on which the named etchant breaks the named bond, though a water may bind the centre too, and which leave the cluster's other bonds whole. So an attack by another of the molecules, on another bond or on a capping group may be faster. Most of that search ran on a quicker network that we taught to copy the potential, which then refined the lowest. All structures are closed shells, so no path by way of radicals, or of the solid's own electrons and holes, was searched.", "structures_and_vibrations": "B3LYP-D4 in PySCF, in a C-PCM continuum of water with SMD's radii (but at least 2 Å for metals), then converged the lowest candidates, followed each saddle downhill to both its ends by relaxations in short steps, and gave the vibrations, by differences of its forces. Its basis is def2-SVP on H to F, and def2-TZVP on heavier atoms without the main groups' f functions, with diffuse functions on N, chalcogens and halogens. Every structure, vibration and energy here is from DFT or beyond. ", "energies": "Final energies are single points by PySCF, in the def2-TZVPD basis with density fitting, in SMD's continuum of water at 25 °C, with SMD18's radii for Br and I and at least 2 Å for each metal. Elements past Kr have def2's scalar-relativistic core potentials, and there is no other relativity, no spin–orbit coupling and no counterpoise correction. The second continuum is C-PCM, with 1.2 times the van der Waals radii (1.32 Å for H, and at least 2.4 Å for metals) and no surface tensions. The values in a vacuum are on the same structures. There most ions with two or more negative charges don't bind their last electrons, which only the basis holds in. CCSD(T) is a composite estimate of its basis limit in a vacuum, with ωB97M-V's solvation energy added: Hartree–Fock in quadruple zeta, MP2's correlation extrapolated from triple and quadruple zeta (both by PySCF), and Psi4's DLPNO-CCSD(T) less its local MP2 in triple zeta, with its normal cut-offs, but for a tight one on pairs and looser ones on triples. The bases are jun-cc-pV(n+d)Z for H, B to F and Al to Cl, cc-pwCVnZ for the d block, and aug-cc-pwCVnZ less its highest diffuse shell for the heavier p block, with core potentials from Cu on. The d block's outer cores and the heavier p block's d shells are correlated, and other cores are frozen. On 14 small reactions of ours, the local approximation was 0.014 eV (0.6% of their mean size) from canonical CCSD(T) on average, and at most 0.04 eV (3%), and bound every complex a little too weakly.", "charges_and_bond_orders": "Charges, Wiberg's bond orders (both in intrinsic atomic orbitals) and frontier levels are ωB97M-V's in SMD. Atoms are numbered by their lines in that point's own structure, and angles are in degrees.", "free_energies": "A free energy adds to each method's energy the zero-point and thermal terms of a rigid rotor and harmonic oscillator, with Grimme's free-rotor entropy for soft modes, at 1 mol/L. Each state is the lowest arrangement that was found for it, with no symmetry number or entropy of conformers, so values are for one bond. Changes of conformer and of hydrogen bonds, the moves of protons away from an intermediate's centre or within the reactants' and products' complexes, and a metal's uptake of water are all taken to be fast.", "barriers_and_rates": "The barrier is the largest rise in free energy along the path, from the separate reactants, their complex, or any intermediate that is reached before that rise's top. B3LYP-D4, with estimated thermal terms, judges which minima off the path are so reached. But where such a minimum seemed deep enough to raise the barrier, and its way in lay within about 30 kJ/mol of that top, ωB97M-V at 25 °C settles it for all methods. Every method's barrier is along the path that is lowest by ωB97M-V, which needn't be its own lowest. Rates are Eyring's, with no tunnelling or recrossing. The continuum is that of pure water at 25 °C at every temperature, which is a rough stand-in for a hot or concentrated bath, and its own entropy is counted in the energy. Bringing molecules together costs a gas's entropy here, so a barrier from the separate reactants probably grows too fast with temperature, by roughly 15 kJ/mol in 100 K, and these rates give no reliable activation energy."}, "known_errors": "These calculations missed their check against measurements, in every method. On 31 measured rates of molecules in water, ωB97M-V's barriers are 13 kJ/mol (17%) off on average, which is over a hundredfold in rate. It orders 49 of 53 clearly different pairs of molecules' rates rightly, but its differences are about as far off as the measured ones are large. Against 19 etch rates of Si, Ge and their compounds, each taken as one site's barrier, it's 27 kJ/mol (30%) off, and orders only 16 of 21 clear pairs rightly, so it doesn't predict selectivities. Its 22 activation energies are 30 kJ/mol (51%) too low on average. No molecule tested an oxidation, fluoride's attack on Si, or any bond of Si or Ge but Si–O, and nothing tested HfO₂, ZrO₂, a low-k film or any III–V compound but AlN. For Si–N bonds, ωB97M-V's barriers are 38 kJ/mol (40%) too low on average against six etch rates of silicon nitride, and they wrongly make it faster than silica in dilute HF. In our own tests, three new searches in place of the one, with an earlier and less thorough way of following them up, moved 102 barriers by 4 kJ/mol (6%) on average, 13 of them by over 10, and by at most 26. Converging and vibrating the structures again in a triple-zeta basis on every atom moved 21 smaller cases' barriers by 1.2 kJ/mol (1.4%) on average, and by at most 4. The forces leave out the grid's response. Adding it, on a finer grid, moved 34 structures' free energies by 0.3 kJ/mol on average (0.4% of a typical barrier), and by at most 3.", "separate_reactants": {"about": "The zero of every level is the cluster alone at 1 mol/L, and the etchant together with its waters at 1 mol/L, each in the continuum.", "cluster": {"centre": "Si6", "centre's_charge": 1.92, "centre's_neighbours": [{"atoms": "Si6–N5", "group": "NH(Si), which leaves", "length_ang": 1.708, "bond_order": 0.77, "charge": -1.23, "hydrogen_bonds_accepted": 0}, {"atoms": "Si6–O7", "group": "OH", "length_ang": 1.647, "bond_order": 0.72, "charge": -0.89, "hydrogen_bonds_accepted": 1, "angle_from_the_leaving_atom": 103}, {"atoms": "Si6–O8", "group": "OH", "length_ang": 1.639, "bond_order": 0.75, "charge": -0.91, "hydrogen_bonds_accepted": 0, "angle_from_the_leaving_atom": 115}, {"atoms": "Si6–O9", "group": "OH", "length_ang": 1.639, "bond_order": 0.75, "charge": -0.91, "hydrogen_bonds_accepted": 0, "angle_from_the_leaving_atom": 114}], "highest_filled_eV": -10.229, "lowest_empty_eV": 0.48, "imaginary_modes_counted_as_real_per_cm": ["21i"]}, "etchant_with_its_waters": {"molecules": "HF + 3 H₂O", "highest_filled_eV": -11.694}}, "mechanism": "associative: the centre takes a new group, and the bond breaks afterwards", "lowest_path_found": [{"point": "the reactants' complex", "molecules": "Si₂H₇NO₆ + F⁻ + H₃O⁺ + 2 H₂O", "free_energy_at_25_C_kJ_per_mol": {"ωB97M-V": 21.3, "PBE0-D3(BJ)": 13.6, "r²SCAN-D4": 8.8, "LC-ωPBE-D3(BJ)": 20.7}, "energy_without_thermal_terms_by_ωB97M-V_kJ_per_mol": -49.9, "centre": "Si6", "centre's_charge": 1.9, "centre's_neighbours": [{"atoms": "Si6–N5", "group": "NH(Si), which leaves", "length_ang": 1.717, "bond_order": 0.76, "charge": -1.24, "hydrogen_bonds_accepted": 0}, {"atoms": "Si6–O7", "group": "OH", "length_ang": 1.654, "bond_order": 0.7, "charge": -0.89, "hydrogen_bonds_accepted": 1, "angle_from_the_leaving_atom": 108}, {"atoms": "Si6–O8", "group": "OH", "length_ang": 1.638, "bond_order": 0.76, "charge": -0.91, "hydrogen_bonds_accepted": 0, "angle_from_the_leaving_atom": 111}, {"atoms": "Si6–O9", "group": "OH", "length_ang": 1.633, "bond_order": 0.77, "charge": -0.94, "hydrogen_bonds_accepted": 0, "angle_from_the_leaving_atom": 115}]}, {"point": "saddle 1", "what": "Between the two ends of its descents, Si6–F10 forms.", "unstable_mode_per_cm": "182i", "that_mode_mostly_changes": ["Si6–F10"], "free_energy_at_25_C_kJ_per_mol": {"ωB97M-V": 42.0, "PBE0-D3(BJ)": 44.9, "r²SCAN-D4": 35.1, "LC-ωPBE-D3(BJ)": 45.3, "ωB97M-V in C-PCM": 43.2}, "energy_without_thermal_terms_by_ωB97M-V_kJ_per_mol": -33.7, "centre": "Si6", "centre's_charge": 1.91, "centre's_neighbours": [{"atoms": "Si6–N5", "group": "NH₂(Si), which leaves", "length_ang": 1.833, "bond_order": 0.56, "charge": -0.98, "hydrogen_bonds_accepted": 0}, {"atoms": "Si6–O7", "group": "OH", "length_ang": 1.63, "bond_order": 0.79, "charge": -0.89, "hydrogen_bonds_accepted": 0, "angle_from_the_leaving_atom": 114}, {"atoms": "Si6–O8", "group": "OH", "length_ang": 1.641, "bond_order": 0.74, "charge": -0.87, "hydrogen_bonds_accepted": 1, "angle_from_the_leaving_atom": 115}, {"atoms": "Si6–O9", "group": "OH", "length_ang": 1.646, "bond_order": 0.73, "charge": -0.92, "hydrogen_bonds_accepted": 0, "angle_from_the_leaving_atom": 96}, {"atoms": "Si6–F10", "group": "F", "length_ang": 2.309, "bond_order": 0.17, "charge": -0.68, "hydrogen_bonds_accepted": 2, "angle_from_the_leaving_atom": 78}]}, {"point": "intermediate 1", "what": "an adduct", "molecules": "Si₂H₈NO₆F + 3 H₂O", "free_energy_at_25_C_kJ_per_mol": {"ωB97M-V": -16.5, "PBE0-D3(BJ)": -13.2, "r²SCAN-D4": -19.0, "LC-ωPBE-D3(BJ)": -12.7, "ωB97M-V in C-PCM": -20.8}, "energy_without_thermal_terms_by_ωB97M-V_kJ_per_mol": -94.7, "centre": "Si6", "centre's_charge": 1.91, "centre's_neighbours": [{"atoms": "Si6–N5", "group": "NH₂(Si), which leaves", "length_ang": 1.978, "bond_order": 0.41, "charge": -0.98, "hydrogen_bonds_accepted": 0}, {"atoms": "Si6–O7", "group": "OH", "length_ang": 1.676, "bond_order": 0.69, "charge": -0.9, "hydrogen_bonds_accepted": 1, "angle_from_the_leaving_atom": 87}, {"atoms": "Si6–O8", "group": "OH", "length_ang": 1.678, "bond_order": 0.68, "charge": -0.89, "hydrogen_bonds_accepted": 1, "angle_from_the_leaving_atom": 87}, {"atoms": "Si6–O9", "group": "OH", "length_ang": 1.663, "bond_order": 0.72, "charge": -0.92, "hydrogen_bonds_accepted": 0, "angle_from_the_leaving_atom": 86}, {"atoms": "Si6–F10", "group": "F", "length_ang": 1.702, "bond_order": 0.52, "charge": -0.64, "hydrogen_bonds_accepted": 0, "angle_from_the_leaving_atom": 180}]}, {"point": "saddle 2", "what": "Between the two ends of its descents, Si6–N5 breaks.", "unstable_mode_per_cm": "141i", "that_mode_mostly_changes": ["N5–Si6"], "free_energy_at_25_C_kJ_per_mol": {"ωB97M-V": -9.6, "PBE0-D3(BJ)": -3.2, "r²SCAN-D4": -11.2, "LC-ωPBE-D3(BJ)": -1.8, "ωB97M-V in C-PCM": -10.7}, "energy_without_thermal_terms_by_ωB97M-V_kJ_per_mol": -75.2, "centre": "Si6", "centre's_charge": 1.94, "centre's_neighbours": [{"atoms": "Si6–N5", "group": "NH₂(Si), which leaves", "length_ang": 2.414, "bond_order": 0.2, "charge": -1.01, "hydrogen_bonds_accepted": 0}, {"atoms": "Si6–O7", "group": "OH", "length_ang": 1.638, "bond_order": 0.76, "charge": -0.93, "hydrogen_bonds_accepted": 0, "angle_from_the_leaving_atom": 86}, {"atoms": "Si6–O8", "group": "OH", "length_ang": 1.645, "bond_order": 0.73, "charge": -0.91, "hydrogen_bonds_accepted": 1, "angle_from_the_leaving_atom": 81}, {"atoms": "Si6–O9", "group": "OH", "length_ang": 1.652, "bond_order": 0.73, "charge": -0.92, "hydrogen_bonds_accepted": 0, "angle_from_the_leaving_atom": 79}, {"atoms": "Si6–F10", "group": "F", "length_ang": 1.656, "bond_order": 0.56, "charge": -0.62, "hydrogen_bonds_accepted": 0, "angle_from_the_leaving_atom": 177}]}, {"point": "the products' complex", "molecules": "SiH₅NO₃ + SiH₃O₃F + 3 H₂O", "free_energy_at_25_C_kJ_per_mol": {"ωB97M-V": -41.6, "PBE0-D3(BJ)": -45.3, "r²SCAN-D4": -50.8, "LC-ωPBE-D3(BJ)": -36.0, "ωB97M-V in C-PCM": -43.7}, "energy_without_thermal_terms_by_ωB97M-V_kJ_per_mol": -107.1, "centre": "Si6", "centre's_charge": 1.99, "centre's_neighbours": [{"atoms": "Si6–N5", "group": "NH₂(Si), which leaves", "length_ang": 3.849, "bond_order": 0, "charge": -1.02, "hydrogen_bonds_accepted": 1}, {"atoms": "Si6–O7", "group": "OH", "length_ang": 1.612, "bond_order": 0.81, "charge": -0.95, "hydrogen_bonds_accepted": 0}, {"atoms": "Si6–O8", "group": "OH", "length_ang": 1.633, "bond_order": 0.74, "charge": -0.91, "hydrogen_bonds_accepted": 1}, {"atoms": "Si6–O9", "group": "OH", "length_ang": 1.618, "bond_order": 0.79, "charge": -0.95, "hydrogen_bonds_accepted": 0}, {"atoms": "Si6–F10", "group": "F", "length_ang": 1.613, "bond_order": 0.61, "charge": -0.59, "hydrogen_bonds_accepted": 0}]}], "barrier": {"at_25_C_kJ_per_mol": {"ωB97M-V": 42.0, "PBE0-D3(BJ)": 44.9, "r²SCAN-D4": 35.1, "LC-ωPBE-D3(BJ)": 45.3, "ωB97M-V in C-PCM": 43.2}, "range_over_the_methods_kJ_per_mol": 10.2, "that_range_as_percent_of_ωB97M-V's_barrier": 24, "by_ωB97M-V_it_runs": "from the separate reactants to saddle 1", "its_parts_by_ωB97M-V_kJ_per_mol": {"energy_in_a_vacuum": -63.9, "the_continuum": 30.2, "zero_point_energy": 19.2, "thermal_enthalpy": -3.5, "minus_T_times_entropy": 60.0}, "the_same_rise_by_the_structures'_B3LYP-D4_kJ_per_mol": 43.8}, "rates": [{"celsius": 25, "barrier_by_ωB97M-V_kJ_per_mol": 42.0, "log10_of_the_rate_per_second_with_1_mol_per_L_of_etchant": {"ωB97M-V": 5.4, "PBE0-D3(BJ)": 4.9, "r²SCAN-D4": 6.7, "LC-ωPBE-D3(BJ)": 4.9, "ωB97M-V in C-PCM": 5.2}, "log10_of_the_dilute_rate_constant_from_the_separate_reactants_by_ωB97M-V_L_per_mol_s": 5.4}, {"celsius": 80, "barrier_by_ωB97M-V_kJ_per_mol": 53.4, "log10_of_the_rate_per_second_with_1_mol_per_L_of_etchant": {"ωB97M-V": 5.0, "PBE0-D3(BJ)": 4.5, "r²SCAN-D4": 6.0, "LC-ωPBE-D3(BJ)": 4.5, "ωB97M-V in C-PCM": 4.8}}], "ways_into_side_wells": [{"from": "the reactants' complex", "to": "an adduct", "point": "saddle 3", "what": "Between the two ends of its descents, Si6–F10 forms, H21 moves from F10 to O11 and H23 moves from O11 to O12.", "unstable_mode_per_cm": "176i", "that_mode_mostly_changes": ["Si6–F10", "F10–H21", "O12–H23"], "free_energy_at_25_C_kJ_per_mol": {"ωB97M-V": 51.8, "PBE0-D3(BJ)": 50.8, "r²SCAN-D4": 42.7, "LC-ωPBE-D3(BJ)": 53.3, "ωB97M-V in C-PCM": 56.0}, "energy_without_thermal_terms_by_ωB97M-V_kJ_per_mol": -14.1, "centre": "Si6", "centre's_charge": 1.87, "centre's_neighbours": [{"atoms": "Si6–N5", "group": "NH(Si), which leaves", "length_ang": 1.724, "bond_order": 0.75, "charge": -1.22, "hydrogen_bonds_accepted": 0}, {"atoms": "Si6–O7", "group": "OH", "length_ang": 1.656, "bond_order": 0.73, "charge": -0.92, "hydrogen_bonds_accepted": 0, "angle_from_the_leaving_atom": 118}, {"atoms": "Si6–O8", "group": "OH", "length_ang": 1.672, "bond_order": 0.69, "charge": -0.88, "hydrogen_bonds_accepted": 1, "angle_from_the_leaving_atom": 121}, {"atoms": "Si6–O9", "group": "OH", "length_ang": 1.69, "bond_order": 0.64, "charge": -0.9, "hydrogen_bonds_accepted": 1, "angle_from_the_leaving_atom": 98}, {"atoms": "Si6–F10", "group": "F", "length_ang": 2.173, "bond_order": 0.22, "charge": -0.65, "hydrogen_bonds_accepted": 1, "angle_from_the_leaving_atom": 83}], "other_changing_bonds": [{"atoms": "F10–H21", "length_ang": 1.363, "bond_order": 0.24}, {"atoms": "O11–H21", "length_ang": 1.059, "bond_order": 0.59}, {"atoms": "O11–H23", "length_ang": 1.09, "bond_order": 0.55}, {"atoms": "O12–H23", "length_ang": 1.377, "bond_order": 0.29}]}, {"from": "an adduct", "to": "an adduct", "point": "saddle 4", "what": "Between the two ends of its descents, H23 moves from O11 to O7.", "unstable_mode_per_cm": "378i", "that_mode_mostly_changes": ["O7–H23", "O11–H23"], "free_energy_at_25_C_kJ_per_mol": {"ωB97M-V": 24.3, "PBE0-D3(BJ)": 25.5, "r²SCAN-D4": 16.4, "ωB97M-V in C-PCM": 29.1}, "energy_without_thermal_terms_by_ωB97M-V_kJ_per_mol": -40.6, "centre": "Si6", "centre's_charge": 1.88, "centre's_neighbours": [{"atoms": "Si6–N5", "group": "NH(Si), which leaves", "length_ang": 1.736, "bond_order": 0.72, "charge": -1.21, "hydrogen_bonds_accepted": 0}, {"atoms": "Si6–O7", "group": "OH", "length_ang": 1.806, "bond_order": 0.48, "charge": -0.81, "hydrogen_bonds_accepted": 1, "angle_from_the_leaving_atom": 89}, {"atoms": "Si6–O8", "group": "OH", "length_ang": 1.696, "bond_order": 0.66, "charge": -0.89, "hydrogen_bonds_accepted": 1, "angle_from_the_leaving_atom": 120}, {"atoms": "Si6–O9", "group": "OH", "length_ang": 1.675, "bond_order": 0.71, "charge": -0.92, "hydrogen_bonds_accepted": 0, "angle_from_the_leaving_atom": 124}, {"atoms": "Si6–F10", "group": "F", "length_ang": 1.752, "bond_order": 0.46, "charge": -0.64, "hydrogen_bonds_accepted": 0, "angle_from_the_leaving_atom": 90}], "other_changing_bonds": [{"atoms": "O7–H23", "length_ang": 1.28, "bond_order": 0.36}, {"atoms": "O11–H23", "length_ang": 1.149, "bond_order": 0.48}]}, {"from": "the reactants' complex", "to": "an adduct", "point": "saddle 5", "what": "Between the two ends of its descents, Si6–F10 forms and H23 moves from O11 to O7.", "unstable_mode_per_cm": "182i", "that_mode_mostly_changes": ["Si6–F10"], "free_energy_at_25_C_kJ_per_mol": {"ωB97M-V": 73.4, "PBE0-D3(BJ)": 75.2, "r²SCAN-D4": 67.3, "LC-ωPBE-D3(BJ)": 77.0, "ωB97M-V in C-PCM": 83.4}, "energy_without_thermal_terms_by_ωB97M-V_kJ_per_mol": -4.3, "centre": "Si6", "centre's_charge": 1.88, "centre's_neighbours": [{"atoms": "Si6–N5", "group": "NH(Si), which leaves", "length_ang": 1.711, "bond_order": 0.75, "charge": -1.23, "hydrogen_bonds_accepted": 0}, {"atoms": "Si6–O7", "group": "OH", "length_ang": 1.689, "bond_order": 0.64, "charge": -0.88, "hydrogen_bonds_accepted": 1, "angle_from_the_leaving_atom": 98}, {"atoms": "Si6–O8", "group": "OH", "length_ang": 1.665, "bond_order": 0.69, "charge": -0.89, "hydrogen_bonds_accepted": 1, "angle_from_the_leaving_atom": 115}, {"atoms": "Si6–O9", "group": "OH", "length_ang": 1.646, "bond_order": 0.76, "charge": -0.91, "hydrogen_bonds_accepted": 0, "angle_from_the_leaving_atom": 121}, {"atoms": "Si6–F10", "group": "F", "length_ang": 2.353, "bond_order": 0.17, "charge": -0.73, "hydrogen_bonds_accepted": 1, "angle_from_the_leaving_atom": 84}]}], "net_reaction": {"about": "That bond's reaction with the neutral reagent, between separate molecules in the continuum with no explicit water, each at 1 mol/L but for water, which is pure. Against eight measured equilibria, ωB97M-V's net reactions are 28 kJ/mol (109%) too favourable for the four in which HF replaces a borate's OH, and 6 (47%) off on average for the rest. Against the NBS tables (Wagman et al., J. Phys. Chem. Ref. Data 11, Suppl. 2, 1982), ωB97M-V in SMD hydrates a lone HF 14 kJ/mol (43%) too weakly, and a water 4 kJ/mol (16%) too strongly, which by itself makes the side with HF too high.", "smiles": "F + O[Si](O)(O)N[Si](O)(O)O >> N[Si](O)(O)O + O[Si](O)(O)F", "free_energy_at_25_C_kJ_per_mol": {"ωB97M-V": -75.5, "PBE0-D3(BJ)": -70.1, "r²SCAN-D4": -78.8, "LC-ωPBE-D3(BJ)": -70.8, "CCSD(T)": -75.3, "ωB97M-V in C-PCM": -75.8}, "energy_without_thermal_terms_by_ωB97M-V_kJ_per_mol": -60.1}, "other_saddles_or_held_points": {"about": "These are the structures' own B3LYP-D4 energies, with no thermal terms, above the reactants' complex. None is on the paths above.", "list": [{"between": ["intermediate 1", "an adduct"], "is_a_saddle": true, "energy_kJ_per_mol": 51.5, "changing_bonds_ang": ["N–H 1.36", "O–H 1.17"]}, {"between": ["intermediate 1", "an adduct"], "is_a_saddle": true, "energy_kJ_per_mol": 58.3, "changing_bonds_ang": ["N–H 1.76", "O–H 1.22", "O–H 1.03", "O–H 1.54", "O–H 1.19"]}]}, "starts_in_the_search": 9861, "series": ["Si(OH)₃ bound to N, in which what changes is the group that leaves", "M(OH)₃–NHM(OH)₃, in which what changes is the element M", "Si(OH)₃–NHSi(OH)₃ with each etchant"], "structures_ang": {"the separate cluster": ["O -0.896 0.297 1.940", "Si 0.588 0.713 1.385", "O 0.859 2.322 1.573", "O 1.784 0.120 2.341", "N 0.717 0.187 -0.244", "Si -0.351 -0.601 -1.319", "O -1.670 -0.917 -0.385", "O -0.733 0.260 -2.660", "O 0.286 -1.947 -2.003", "H -1.456 -0.188 1.298", "H 0.291 2.936 1.086", "H 1.889 -0.842 2.390", "H 1.627 0.395 -0.664", "H -2.486 -1.257 -0.782", "H -1.093 1.152 -2.542", "H 0.642 -2.630 -1.414"], "the reactants' complex": ["O -3.043 -1.537 -0.508", "Si -1.729 -0.600 -0.208", "O -0.851 -0.341 -1.578", "O -2.378 0.826 0.246", "N -0.738 -1.345 0.986", "Si 0.706 -0.826 1.754", "O 1.688 -0.167 0.598", "O 1.401 -2.057 2.580", "O 0.509 0.326 2.895", "F -0.726 2.318 1.651", "O 1.608 -1.506 -1.773", "O -0.001 2.160 -2.237", "O 1.087 2.384 0.080", "H -2.910 -2.381 -0.964", "H -0.024 -0.859 -1.726", "H -1.808 1.436 0.786", "H -1.250 -2.042 1.533", "H 1.776 -0.658 -0.258", "H 1.551 -2.899 2.124", "H 0.017 1.128 2.587", "H -0.739 2.774 -2.374", "H 1.713 -2.471 -1.741", "H 2.163 -1.207 -2.511", "H -0.415 1.273 -2.087", "H 0.669 2.368 -0.858", "H 1.456 1.464 0.223", "H 0.269 2.439 0.778"], "saddle 1": ["O 1.125 0.913 -1.239", "Si 0.428 -0.539 -1.413", "O 1.457 -1.748 -1.695", "O -0.737 -0.632 -2.518", "N -0.325 -0.862 0.244", "Si -1.500 0.327 0.994", "O -1.381 0.438 2.616", "O -1.811 1.660 0.088", "O -2.840 -0.595 0.745", "F 0.501 1.466 1.172", "O 3.489 -1.788 0.014", "O 2.032 -0.517 1.960", "O -2.606 1.252 -2.561", "H 1.011 1.314 -0.330", "H 2.272 -1.799 -1.113", "H -1.434 0.083 -2.599", "H 0.464 -1.001 0.911", "H -0.631 0.970 2.928", "H -1.137 2.357 0.147", "H -3.706 -0.223 0.965", "H 1.614 0.370 1.837", "H 4.244 -1.248 -0.263", "H 3.087 -1.304 0.774", "H 2.032 -0.694 2.913", "H -0.800 -1.775 0.198", "H -2.391 2.007 -3.131", "H -2.458 1.570 -1.644"], "intermediate 1": ["O -1.598 -0.460 0.273", "Si -0.894 0.943 0.746", "O -1.776 2.284 0.479", "O -0.563 0.900 2.326", "N 0.562 1.074 -0.280", "Si 0.351 1.097 -2.247", "O -0.636 2.434 -2.031", "O -0.329 -0.429 -2.097", "O 2.004 1.271 -2.320", "F 0.163 1.113 -3.939", "O -1.532 -2.704 1.941", "O 0.612 -1.422 2.975", "O 2.177 -1.151 0.679", "H -1.340 -0.709 -0.649", "H -1.655 2.623 -0.436", "H -0.121 0.082 2.684", "H 1.205 0.289 -0.043", "H -1.012 2.801 -2.845", "H -0.625 -0.829 -2.929", "H 2.360 1.332 -3.218", "H 1.085 1.923 -0.035", "H -1.628 -1.974 1.288", "H -1.340 -3.494 1.412", "H 0.890 -1.666 3.871", "H -0.124 -2.039 2.724", "H 2.057 -1.953 0.148", "H 1.710 -1.337 1.524"], "saddle 2": ["O 0.716 1.137 -0.531", "Si -0.864 0.707 -0.600", "O -1.791 1.907 -1.181", "O -1.174 -0.609 -1.524", "N -1.140 0.180 1.037", "Si 0.277 -1.649 1.724", "O 1.525 -0.631 1.426", "O -0.453 -2.369 0.438", "O -0.621 -1.406 3.089", "F 1.186 -2.921 2.271", "O -0.681 4.325 -1.442", "O 0.086 -4.931 -0.185", "O 1.734 3.089 -2.105", "H 1.118 1.809 -1.136", "H -1.425 2.833 -1.223", "H -0.952 -1.436 -1.034", "H -2.071 -0.206 1.209", "H 1.392 0.106 0.792", "H -0.212 -3.315 0.249", "H -0.416 -2.015 3.816", "H -0.977 0.894 1.750", "H -0.587 4.823 -0.615", "H 0.230 4.038 -1.675", "H -0.359 -5.540 0.427", "H 1.027 -5.152 -0.103", "H 1.840 2.883 -3.048", "H 2.592 3.447 -1.824"], "the products' complex": ["O -2.066 0.685 -0.926", "Si -0.952 1.476 -1.814", "O -1.691 2.173 -3.105", "O 0.229 0.500 -2.385", "N -0.247 2.720 -0.840", "Si 2.178 0.331 0.956", "O 1.772 1.881 0.773", "O 1.713 -0.518 -0.358", "O 1.708 -0.354 2.344", "F 3.789 0.295 1.039", "O 0.670 -2.967 -0.121", "O -0.899 -0.299 2.828", "O -1.616 -1.553 0.504", "H -1.847 -0.145 -0.429", "H -2.134 1.602 -3.751", "H 0.828 0.100 -1.709", "H 0.277 3.433 -1.353", "H 0.999 2.160 0.182", "H 1.405 -1.458 -0.255", "H -0.898 3.201 -0.215", "H 1.012 -3.539 0.585", "H 0.687 -3.511 -0.926", "H -0.852 -2.124 0.251", "H 0.734 -0.340 2.576", "H -1.247 -0.795 2.047", "H -1.161 -0.820 3.602", "H -2.393 -2.133 0.500"], "saddle 3": ["O -0.575 1.054 2.759", "Si -0.954 1.604 1.266", "O -2.227 2.644 1.342", "O 0.251 2.543 0.634", "N -1.188 0.284 0.217", "Si -0.935 -1.416 0.357", "O -2.235 -2.421 0.157", "O 0.546 -2.094 -0.021", "O -0.778 -1.491 2.038", "F -1.068 -1.329 -1.810", "O 0.432 0.236 -2.889", "O 1.870 1.341 -1.218", "O 2.767 -0.553 0.482", "H -0.552 0.065 2.783", "H -3.044 2.333 1.759", "H 0.355 3.461 0.926", "H -1.478 0.562 -0.720", "H -2.486 -2.541 -0.771", "H 0.650 -2.273 -0.968", "H -0.378 -2.291 2.406", "H -0.218 -0.464 -2.431", "H 0.999 -0.241 -3.519", "H 1.070 0.709 -2.143", "H 2.286 0.650 -0.635", "H 1.300 1.863 -0.605", "H 2.022 -1.190 0.363", "H 3.567 -1.045 0.243"], "saddle 4": ["O -2.257 1.356 -1.097", "Si -1.595 1.490 0.412", "O -1.857 3.007 1.004", "O -2.435 0.494 1.413", "N 0.031 1.054 0.205", "Si 1.130 0.286 1.308", "O 2.193 -0.138 -0.090", "O 0.944 -1.359 1.675", "O 2.423 1.072 2.026", "F 0.081 0.702 2.648", "O 1.182 -1.357 -1.929", "O 0.087 -3.069 -0.272", "O -0.726 0.094 -3.047", "H -3.077 1.825 -1.309", "H -1.339 3.733 0.625", "H -1.988 0.313 2.256", "H 0.367 1.143 -0.753", "H 3.043 -0.537 0.146", "H 0.411 -1.510 2.469", "H 2.214 1.445 2.894", "H -1.341 0.514 -2.403", "H 0.730 -2.108 -1.432", "H 1.684 -0.761 -1.085", "H 0.536 -3.924 -0.186", "H 0.398 -2.526 0.498", "H 0.450 -0.802 -2.344", "H -1.288 -0.436 -3.633"], "saddle 5": ["O -2.798 0.828 -0.611", "Si -1.782 0.340 0.602", "O -2.340 0.819 2.062", "O -1.806 -1.298 0.525", "N -0.238 1.007 0.286", "Si 1.285 0.816 1.042", "O 2.233 0.831 -0.356", "O 1.599 -0.713 1.620", "O 1.957 2.047 1.903", "F 0.015 0.741 3.022", "O 1.114 -0.690 -2.172", "O 0.605 -2.403 -0.308", "O -1.156 0.269 -2.922", "H -3.062 1.761 -0.638", "H -1.531 0.868 2.657", "H -1.025 -1.765 0.156", "H -0.167 1.455 -0.627", "H 3.198 0.816 -0.267", "H 1.141 -0.841 2.470", "H 1.510 2.134 2.762", "H -1.812 0.456 -2.215", "H 0.912 -1.473 -1.550", "H 1.603 -0.027 -1.578", "H 0.842 -3.342 -0.338", "H 1.092 -2.001 0.452", "H 0.208 -0.288 -2.453", "H -1.598 -0.348 -3.526"]}, "run_times": ["search by a learned potential (OrbMol-v2) plus a model of solvation (27 atoms): 609 s on 32 vCPUs (Intel Xeon).", "convergence of saddles, with the descents to their ends, by B3LYP-D4 in C-PCM water, in PySCF, 7 runs (27 atoms): 390 to 1,064 s each on 8 vCPUs (AMD EPYC).", "relaxation of the lowest candidates by B3LYP-D4 in C-PCM water, in PySCF, 5 runs (16 to 27 atoms): 149 to 454 s each on 8 vCPUs (AMD EPYC, Intel Xeon).", "vibrations by B3LYP-D4 in C-PCM water, in PySCF, 8 runs (27 atoms): 521 to 753 s each on 32 vCPUs (AMD EPYC, Intel Xeon).", "def2-TZVPD single points in PySCF, in four functionals in SMD water, and in ωB97M-V also in C-PCM and a vacuum, 11 runs (27 atoms): 469 to 764 s each on 8 vCPUs (AMD EPYC, Intel Xeon).", "search by a learned potential (OrbMol-v2) plus a model of solvation, 3 runs (11 to 16 atoms): 125 to 238 s each on 16 vCPUs (AMD EPYC).", "vibrations by B3LYP-D4 in C-PCM water, in PySCF (16 atoms): 183 s on 16 vCPUs (AMD EPYC).", "relaxation of the lowest candidates by B3LYP-D4 in C-PCM water, in PySCF, 8 runs (2 to 11 atoms): 12 to 117 s each on 4 vCPUs (AMD EPYC, Intel Xeon).", "vibrations by B3LYP-D4 in C-PCM water, in PySCF, 5 runs (2 to 11 atoms): 7 to 113 s each on 4 vCPUs (AMD EPYC, Intel Xeon).", "def2-TZVPD single points in PySCF, in four functionals in SMD water, and in ωB97M-V also in C-PCM and a vacuum, 6 runs (2 to 16 atoms): 11 to 315 s each on 4 vCPUs (AMD EPYC, Intel Xeon).", "search by a learned potential (OrbMol-v2) plus a model of solvation, 3 runs (2 to 10 atoms): 11 to 237 s each on 4 vCPUs (AMD EPYC)."]}